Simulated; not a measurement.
{"formula": "Y4MgIr", "space_group": "F-43m", "property": "Mössbauer parameters", "of": {"nucleus": "193Ir"}, "method": {"name": "r²SCAN", "program": "dft", "known_error": "These runs use's own PAW data, which differ from the ground state's."}, "notes": ["Spin–orbit coupling is left out, which can move the gradients at and beside Ir. In our tests it moved some heavy elements' by next to nothing, and Bi's in Bi₂Se₃ by over half."], "values": {"sites": {"Ir": {"isomer_shift_mm_per_s": 2.65, "quadrupole_splitting_mm_per_s": 4.48, "Vzz_1e21_V_per_m2": 29.1, "asymmetry": 0, "Vzz_axis": "along ⟨111⟩"}}}, "structure": {"cell": {"a": 13.793}, "sites": [["Y", "16e", 0.0953, 0.0953, 0.0953], ["Y", "24f", 0.3124, 0, 0], ["Y", "24g", 0.5616, 0.25, 0.25], ["Mg", "16e", 0.3288, 0.3288, 0.3288], ["Ir", "16e", 0.8906, 0.8906, 0.8906]], "relaxed_in": "r²SCAN", "starting_structure": "a calculated one from the Materials Project"}, "ground_state": {"method": "r²SCAN", "program": "dft", "energy_above_hull_meV_per_atom": 1, "magnetic_order": "none"}, "notes_on_the_results": {"notes": ["The parameters are for atoms at rest. Velocities are for the γ ray of 73 keV. The splitting has the sign of eQVzz, for the ground level's tabulated quadrupole moment Q of +751 mb (Stone, IAEA, INDC(NDS)-0833, 2021).", "By Löwdin's projections in the DFT code, Ir's d orbitals hold 8.19 electrons, and dxy + dx²−y² − (dxz + dyz)/2 − dz² is −0.01, with z along the axis of Vzz. These counts move charge from anions to cations, so they compare only between sites with like neighbours, and to about 0.03 electron. A positive imbalance makes Vzz more positive, but uneven p orbitals, which aren't counted, often outweigh it.", "The isomer shift is against Ir metal, from the density at the nucleus by a straight line that is fitted to the measured shifts of 7 sites. So few sites make the known error itself unsure, and five of them are complex ions, which we calculated in salts of our own choice."]}, "run_times": {"this_property": ["r²SCAN single point with electric field gradients (24 atoms, 7×7×7 k-mesh): 3.0 min on 4 vCPUs (Intel Xeon).", "r²SCAN single point with electric field gradients on a coarser k-mesh as a check (24 atoms, 5×5×5 k-mesh): 96 s on 4 vCPUs (Intel Xeon).", "r²SCAN single point (24 atoms, 5×5×5 k-mesh): 66 s on 4 vCPUs (Intel Xeon).", "Together these used 23 vCPU-minutes."]}}